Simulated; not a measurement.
{"material": "amorphous SiO₂/largely crystalline HfO₂ with an oxide layer of 75% Ce and 25% Al", "family": "dipole layers between amorphous silica and largely crystalline hafnia", "design": {"dopant": "Al", "codopant": "Ce", "share": 75}, "added_cations_1e14_per_cm2": {"Al": 1.81, "Ce": 5.44}, "method": "Learned potentials made this structure. NEP89 quenched the two films, and PET-MAD relaxed them, and then, with every mass set to 25 u, melted the middle of the stack at 5000 K, held it at 3200 K for 4.5 ps, cooled it to 1400 K in 9 ps and then to 100 K, and relaxed it. r²SCAN at 500 eV (PAW, Γ point, dipole correction) then relaxed it for up to 12 steps, towards 0.12 eV/Å. Atoms tagged 0 stayed where the potentials put them, and those tagged 2 moved as one body. The undoped stacks' and crystalline oxides' values were calculated beforehand in the DFT code, with the same PAW files. A threshold shift is the vacuum step of a blank, which is the same stack with a layer of HfO₂, less this stack's.", "check_against_measurements": "This method missed its check: for six elements, differences between mean shifts were 0.32 V off, where 0.25 was allowed and predicting no change gives 0.44. That supports a large change's direction, and not its size. The other quantities are unchecked. Measured with Al alone, in other stacks: +40 mV for each 10¹⁴/cm² (Suarez-Segovia et al., IEEE Electron Device Letters), and +0.12 V for 0.56 nm of its oxide (Zheng et al., IEEE Transactions on Electron Devices, 2022). No measured shift was compared for Ce.", "limits": "There is no silicon channel, gate metal or fixed charge, and the layer was put at the interface by hand. The potentials have no explicit long-range electrostatics. PET-MAD's energies favour large dipoles more than r²SCAN's do, so it probably exaggerates differences between layers. The slab's free faces can set its gap. The melt's height is fixed by an assumed volume for each oxide, which the added thickness mostly repeats.", "note": "This is one small glass. Its step scatters from glass to glass by 0.6 to 1.2 V, depending on the layer, so only the mean of many is a prediction. A state's shares are as the DFT code divides it among the atoms, and another division would give other shares.", "zero_of_the_shifts": "The blank only adds HfO₂ to HfO₂, which should shift nothing, yet its vacuum step lies 0.26 ± 0.05 V from that of the stack with no layer, for an unknown cause. So the zero of these shifts is unsure by about that much, and those from the blank were mostly more negative than the measured ones.", "threshold_shift_of_all_cells_V": {"mean": -0.369, "standard_error": 0.062, "cells": 121, "mean_from_the_stack_with_no_layer": -0.102}, "r2SCAN": {"vacuum_step_hafnia_less_silica_eV": -0.689, "slab_gap_eV": 1.277, "highest_filled_state_shares": {"O": 0.95, "Si": 0.0, "Hf": 0.04, "Al": 0.0, "Ce": 0.01}, "lowest_empty_state_shares": {"O": 0.03, "Si": 0.0, "Hf": 0.0, "Al": 0.0, "Ce": 0.97}, "threshold_shift_V": -0.988, "largest_force_left_eV_per_angstrom": 0.116, "dopants": {"Al": {"effective_coordination_number": 4.86, "oxygen_bond_angstrom": 1.852, "share_of_its_oxygens_on_Si": 0.5, "share_of_its_oxygens_on_Hf": 0.5}, "Ce": {"effective_coordination_number": 3.84, "oxygen_bond_angstrom": 2.124, "share_of_its_oxygens_on_Si": 0.45, "share_of_its_oxygens_on_Hf": 0.5}}, "Si_O_Si_bridges": 39, "oxygens_on_one_Si": 18, "O_O_bonds": 0}, "structure_from_the_learned_potentials": {"cell_angstrom": [10.5, 10.5, 29.0], "elements": "O O O O Si O O Si Si Si O O Si O O O O Si Si O O O O O Si Si O Si O O O O O Si Si Si O Si Si Si Si O O O O O O Si O O O O O O O O O O Si Si Si O O Si O O Si O O O Si O O O Hf O O Hf O O O Hf O O Hf O Hf Hf O O O O Hf Hf Hf O O O Hf Hf O O O O O O O Hf Hf Hf Hf O O Hf Hf O O O O Hf O O Hf Hf O Hf O Hf O O O Hf O O O O O O Hf O O O O O Al O O O O Ce O Ce O Ce O Al O Ce O O O Ce O O O O Ce", "tags": "01001011111001110110111010011010100000000111001001101010000100000110111021211212122221222112111221122222221111111222111112112112121212122222121111111111111111111111111", "positions_angstrom": [[6.782, 2.084, 7.295], [8.143, 8.728, 15.654], [2.41, 1.189, 8.092], [6.141, 0.869, 5.055], [2.725, 6.095, 10.894], [6.708, 7.78, 6.324], [5.265, 3.63, 12.867], [0.1, 2.186, 10.642], [0.074, 5.236, 9.573], [6.877, 0.339, 13.018], [1.732, 4.965, 16.07], [4.824, 8.987, 5.176], [7.979, 6.825, 6.742], [5.552, 0.804, 12.136], [4.11, 6.09, 9.968], [1.293, 6.151, 10.136], [10.348, 5.186, 7.977], [2.414, 0.472, 9.519], [8.277, 7.197, 9.703], [9.706, 1.882, 7.698], [1.55, 1.472, 10.474], [8.262, 8.528, 10.592], [9.272, 5.981, 10.153], [5.014, 4.557, 7.492], [5.272, 0.165, 10.662], [10.426, 5.354, 6.362], [1.465, 5.712, 5.91], [9.005, 2.37, 12.968], [2.059, 9.429, 9.19], [2.702, 5.34, 8.188], [0.128, 3.68, 10.051], [10.083, 3.88, 5.805], [10.466, 2.254, 12.25], [9.359, 0.531, 8.532], [7.016, 2.098, 5.682], [4.957, 0.007, 5.783], [5.346, 5.989, 5.234], [6.513, 0.741, 8.152], [1.21, 9.049, 7.816], [5.143, 7.518, 5.843], [9.977, 2.309, 6.151], [6.878, 6.568, 10.407], [4.14, 4.328, 15.848], [1.413, 9.585, 14.977], [9.336, 6.486, 5.866], [7.905, 10.429, 8.171], [3.73, 0.59, 10.428], [2.366, 6.455, 7.06], [0.948, 1.643, 5.816], [3.091, 2.086, 13.841], [6.109, 1.101, 9.647], [7.331, 5.355, 6.931], [8.291, 3.704, 12.414], [8.602, 1.874, 5.342], [4.177, 3.562, 9.745], [1.222, 7.476, 7.606], [6.362, 3.542, 5.282], [3.753, 7.246, 6.706], [2.174, 0.802, 6.496], [3.967, 7.299, 13.117], [5.979, 4.816, 6.212], [10.334, 9.829, 8.091], [5.356, 10.391, 7.381], [4.13, 4.898, 8.808], [1.809, 9.721, 6.468], [2.927, 7.381, 11.872], [3.107, 5.531, 15.416], [3.577, 0.885, 5.676], [9.545, 1.12, 10.026], [4.074, 8.538, 14.146], [7.394, 5.163, 15.716], [8.545, 7.534, 8.061], [7.593, 5.654, 22.118], [9.247, 9.613, 20.052], [2.341, 6.773, 22.415], [2.328, 1.679, 20.317], [9.288, 2.267, 14.546], [9.343, 1.521, 22.416], [5.933, 1.514, 16.82], [7.59, 8.18, 21.926], [5.887, 7.064, 20.318], [4.091, 4.189, 23.515], [4.083, 2.932, 21.932], [5.841, 8.145, 23.878], [2.34, 1.524, 22.416], [9.462, 0.61, 16.457], [5.843, 6.771, 22.41], [4.09, 9.438, 23.513], [2.344, 5.339, 23.945], [0.498, 9.811, 18.298], [7.574, 7.369, 18.331], [0.588, 8.179, 21.929], [7.407, 8.687, 19.797], [6.04, 5.883, 18.59], [3.201, 9.039, 15.988], [5.844, 5.337, 23.938], [0.589, 2.93, 21.934], [9.361, 1.972, 20.214], [4.185, 2.674, 19.788], [5.842, 1.522, 22.415], [9.342, 2.894, 23.886], [2.339, 8.146, 23.884], [5.841, 0.086, 23.941], [2.342, 0.088, 23.942], [4.091, 0.407, 22.123], [7.591, 2.929, 21.931], [0.746, 1.787, 18.232], [7.839, 1.803, 16.037], [9.228, 6.061, 18.388], [0.784, 3.033, 19.775], [2.272, 0.302, 18.632], [8.224, 2.364, 17.971], [8.741, 5.318, 16.581], [0.591, 9.435, 23.513], [7.592, 9.434, 23.512], [9.342, 0.084, 23.943], [4.19, 1.073, 18.605], [4.147, 6.503, 18.59], [3.038, 8.925, 18.0], [7.479, 3.008, 19.714], [2.294, 9.522, 20.236], [7.592, 0.405, 22.124], [0.499, 8.406, 19.83], [3.893, 8.187, 19.778], [9.34, 8.143, 23.881], [9.382, 0.552, 18.54], [7.808, 4.924, 19.371], [7.593, 4.188, 23.511], [7.463, 10.31, 18.361], [9.34, 5.337, 23.94], [2.726, 0.633, 16.48], [0.592, 4.186, 23.518], [8.186, 1.067, 12.446], [5.84, 2.897, 23.883], [5.172, 9.455, 16.516], [0.592, 0.403, 22.123], [0.593, 5.652, 22.124], [2.34, 2.896, 23.888], [9.343, 6.771, 22.411], [4.083, 8.182, 21.929], [0.106, 4.657, 18.914], [4.09, 5.656, 22.124], [5.978, 1.789, 20.354], [6.23, 5.995, 16.54], [5.659, 0.058, 17.933], [3.159, 6.977, 16.201], [9.404, 7.04, 20.287], [5.564, 3.929, 19.006], [6.944, 9.231, 12.905], [3.561, 2.843, 11.774], [7.367, 5.918, 14.257], [2.072, 5.788, 18.12], [5.511, 7.099, 12.559], [6.707, 5.061, 12.289], [3.508, 5.939, 13.902], [6.638, 8.191, 11.4], [0.398, 7.198, 18.124], [6.52, 8.178, 15.123], [5.48, 9.409, 19.401], [6.998, 3.594, 15.476], [2.153, 6.95, 20.229], [0.865, 0.93, 15.384], [2.626, 4.688, 11.713], [6.634, 0.857, 14.525], [2.625, 3.951, 19.281], [5.468, 9.121, 10.515], [4.695, 2.412, 15.214]]}, "structure_after_r2SCAN": {"cell_angstrom": [10.5, 10.5, 29.0], "elements": "O O O O Si O O Si Si Si O O Si O O O O Si Si O O O O O Si Si O Si O O O O O Si Si Si O Si Si Si Si O O O O O O Si O O O O O O O O O O Si Si Si O O Si O O Si O O O Si O O O Hf O O Hf O O O Hf O O Hf O Hf Hf O O O O Hf Hf Hf O O O Hf Hf O O O O O O O Hf Hf Hf Hf O O Hf Hf O O O O Hf O O Hf Hf O Hf O Hf O O O Hf O O O O O O Hf O O O O O Al O O O O Ce O Ce O Ce O Al O Ce O O O Ce O O O O Ce", "tags": "01001011111001110110111010011010100000000111001001101010000100000110111021211212122221222112111221122222221111111222111112112112121212122222121111111111111111111111111", "positions_angstrom": [[6.782, 2.084, 7.295], [8.237, 9.035, 15.586], [2.41, 1.189, 8.092], [6.141, 0.869, 5.055], [2.803, 6.148, 10.919], [6.708, 7.78, 6.324], [5.328, 3.668, 12.828], [0.126, 2.203, 10.619], [0.142, 5.26, 9.568], [6.894, 0.517, 13.004], [1.83, 5.264, 15.994], [4.824, 8.987, 5.176], [7.979, 6.825, 6.742], [5.536, 0.886, 12.124], [4.165, 6.101, 9.952], [1.37, 6.16, 10.154], [10.348, 5.186, 7.977], [2.423, 0.465, 9.518], [8.354, 7.227, 9.713], [9.706, 1.882, 7.698], [1.562, 1.456, 10.48], [8.377, 8.579, 10.576], [9.361, 6.03, 10.151], [5.014, 4.557, 7.492], [5.294, 0.217, 10.653], [10.426, 5.354, 6.362], [1.465, 5.712, 5.91], [9.045, 2.563, 12.943], [2.066, 9.424, 9.187], [2.702, 5.34, 8.188], [0.211, 3.694, 10.023], [10.083, 3.88, 5.805], [10.491, 2.333, 12.224], [9.359, 0.531, 8.532], [7.016, 2.098, 5.682], [4.957, 0.007, 5.783], [5.346, 5.989, 5.234], [6.513, 0.741, 8.152], [1.21, 9.049, 7.816], [5.143, 7.518, 5.843], [9.977, 2.309, 6.151], [6.97, 6.634, 10.457], [4.207, 4.47, 15.848], [1.479, 9.678, 15.027], [9.336, 6.486, 5.866], [7.905, 10.429, 8.171], [3.741, 0.576, 10.418], [2.366, 6.455, 7.06], [0.948, 1.643, 5.816], [3.146, 2.18, 13.813], [6.106, 1.167, 9.632], [7.331, 5.355, 6.931], [8.396, 3.943, 12.435], [8.602, 1.874, 5.342], [4.136, 3.559, 9.736], [1.222, 7.476, 7.606], [6.362, 3.542, 5.282], [3.753, 7.246, 6.706], [2.174, 0.802, 6.496], [4.09, 7.484, 13.086], [5.979, 4.816, 6.212], [10.334, 9.829, 8.091], [5.356, 10.391, 7.381], [4.13, 4.898, 8.808], [1.809, 9.721, 6.468], [3.029, 7.471, 11.852], [3.26, 5.737, 15.402], [3.577, 0.885, 5.676], [9.557, 1.139, 10.022], [4.147, 8.752, 14.086], [7.436, 5.362, 15.705], [8.545, 7.534, 8.061], [7.636, 5.959, 22.09], [9.303, 9.893, 20.033], [2.385, 7.078, 22.387], [2.379, 1.954, 20.279], [9.332, 2.414, 14.519], [9.387, 1.827, 22.388], [5.991, 1.749, 16.81], [7.634, 8.485, 21.898], [5.952, 7.345, 20.29], [4.135, 4.494, 23.487], [4.126, 3.238, 21.904], [5.885, 8.451, 23.85], [2.384, 1.829, 22.388], [9.504, 0.83, 16.466], [5.887, 7.077, 22.382], [4.134, 9.744, 23.484], [2.388, 5.644, 23.916], [0.552, 10.084, 18.263], [7.611, 7.635, 18.27], [0.632, 8.485, 21.9], [7.472, 8.936, 19.763], [6.086, 6.141, 18.58], [3.296, 9.228, 15.974], [5.888, 5.643, 23.91], [0.633, 3.235, 21.905], [9.408, 2.266, 20.188], [4.23, 2.94, 19.757], [5.886, 1.827, 22.386], [9.386, 3.2, 23.858], [2.382, 8.451, 23.856], [5.885, 0.391, 23.913], [2.386, 0.393, 23.914], [4.134, 0.712, 22.094], [7.634, 3.235, 21.902], [0.792, 2.053, 18.205], [7.882, 2.017, 16.024], [9.28, 6.33, 18.355], [0.835, 3.311, 19.739], [2.321, 0.565, 18.605], [8.262, 2.619, 17.944], [8.786, 5.542, 16.556], [0.635, 9.74, 23.485], [7.636, 9.739, 23.483], [9.386, 0.39, 23.915], [4.237, 1.35, 18.54], [4.201, 6.761, 18.59], [3.092, 9.162, 17.971], [7.524, 3.288, 19.694], [2.35, 9.805, 20.2], [7.636, 0.71, 22.096], [0.552, 8.675, 19.795], [3.948, 8.449, 19.76], [9.384, 8.448, 23.853], [9.428, 0.825, 18.551], [7.861, 5.196, 19.346], [7.637, 4.493, 23.483], [7.511, 10.568, 18.337], [9.384, 5.642, 23.912], [2.779, 0.861, 16.409], [0.636, 4.492, 23.489], [8.14, 1.328, 12.398], [5.884, 3.202, 23.854], [5.239, 9.716, 16.489], [0.636, 0.708, 22.095], [0.637, 5.957, 22.096], [2.384, 3.202, 23.86], [9.387, 7.076, 22.383], [4.127, 8.487, 21.9], [0.165, 4.934, 18.872], [4.134, 5.961, 22.095], [6.019, 2.063, 20.319], [6.268, 6.178, 16.528], [5.707, 0.304, 17.929], [3.366, 7.185, 16.175], [9.426, 7.334, 20.24], [5.613, 4.198, 18.99], [7.057, 9.416, 12.883], [3.579, 2.868, 11.771], [7.42, 6.124, 14.248], [2.133, 6.059, 18.079], [5.631, 7.29, 12.542], [6.702, 5.188, 12.372], [3.755, 6.111, 13.904], [6.766, 8.316, 11.401], [0.444, 7.466, 18.087], [6.623, 8.408, 15.136], [5.526, 9.677, 19.378], [7.054, 3.797, 15.437], [2.194, 7.234, 20.193], [0.859, 1.015, 15.389], [2.747, 4.778, 11.789], [6.655, 1.046, 14.51], [2.672, 4.212, 19.225], [5.58, 9.192, 10.486], [4.701, 2.523, 15.248]]}, "run_times": ["melt and quench of 2 cells with the learned potential PET-MAD, 64 runs (167 atoms): 2,063 to 5,557 s each on 4 vCPUs (AMD EPYC, Intel Xeon).", "r²SCAN relaxation, 128 runs (167 atoms): 404 to 10,695 s each on 16 vCPUs (AMD EPYC, Intel Xeon).", "HSE06 single point, 3 runs (167 atoms): 471 to 1,102 s each on 16 vCPUs (AMD EPYC, Intel Xeon)."]}